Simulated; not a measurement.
{"property": "XPS core-level shifts at a defect", "host": "wurtzite ZnO", "formula": "ZnO", "space_group": "P6_3mc", "defect": "S on a site of O next to S on a site of O", "symbol": "S_O–S_O(+2)", "charge": 2, "series": ["Core-level shifts of S in wurtzite ZnO", "Core-level shifts of the host's atoms around a guest on a site of O next to S on a site of O in wurtzite ZnO"], "method": "Every value is calculated by DFT, and not measured, in the plane-wave PAW program VASP 6.6.1. The cell has 140 sites, on a lattice from r²SCAN in our DFT code, with one mean-value k-point, a cutoff of 410 eV, a finer grid for the density than usual and the PAW files O, S_GW and Zn. The start is the lowest state of this charge in an earlier search of many sites, shapes and spins, in r²SCAN and HSE06. Its relaxation is in the meta-GGA r²SCAN, as a closed shell. That state's bonds, charges and core levels are used to choose at most three atoms, within 5.5 Å of the defect. On that structure, r²SCAN, the screened hybrid HSE06 and the GGA PBEsol give each one's binding energy as the difference of two total energies (ΔSCF), without and with a whole core hole. Its electron leaves the cell, the valence electrons relax, and the atoms and the other core electrons are held. The hole has no spin, and there is no spin–orbit coupling. Such an energy holds a constant of the PAW file, so only its shift is given, from a reference in the same supercell. Our own code aligns each cell with the perfect one by its far atoms' core levels, and takes out the potential of a charged defect's images, as Kumagai and Oba's point charges (Phys. Rev. B 89, 195205) in the crystal's calculated static permittivity. Bader charges are from critic2, with the smooth valence density summed in the whole density's basins, so they can differ from all-electron ones. The warm-ups start from neutral atoms' density, which in a charged cell draws a harmless warning from VASP's mixer (BRMIX).", "definitions": "A positive shift is to a higher binding energy. It's that between two peaks of one sample, with one Fermi level, in the limit of few defects. A defect that moves the Fermi level also moves all the peaks together, which isn't counted. A charged defect's own potential is counted, with no screening by free carriers or by a nearby defect of the other sign. The initial-state part is from the Kohn–Sham core level in the ground state, and the screening part is the rest, which is negative where the electrons screen the hole better than at the reference. The final state is the one that an SCF with a closed shell reached, and there are no satellites, widths or intensities. Few atoms lie beside a dilute defect, so a shift doesn't show that its peak could be seen. A small v is a vacancy.", "lab_check": "This method missed its lab check, whose mark was a mean miss of 25%. On 36 shifts of a host's atom with one or two known bonds changed, r²SCAN's mean miss was 0.63 eV, or 56% of the measured shifts' mean size (59% in HSE06 and 52% in PBEsol). Of the 34 that were measured at 0.3 eV or more, it gave 33 the right sign and 1 almost no shift, but it gave the smaller shift of Si–H in silicon the wrong sign. All are lines of O, C, Si, Ge or As, so no metal's line was checked, and none was measured at a lone defect in a bulk crystal. They are of the same bond at a surface, at an interface or in a film, where its strain, screening and charge differ. Our shift was too large in 13 of the 14 where our defect was charged (mostly O–H), and too small in 15 of the 22 where it was neutral. On 6 shifts between two forms of a guest, mostly in heavily doped or implanted samples, r²SCAN's mean miss was 2.55 eV (89%), with every sign right. Most of that miss is from two shifts in SiO₂ between forms of opposite charge, which it made about 2.5 times too large.", "known_error": "In our tests in r²SCAN, a cell about twice as large moved 35 shifts at 16 charged defects by a mean 0.02 eV (1.5% of their mean size) and at most 0.08, and 12 shifts at 6 neutral ones by a mean 0.04 eV (6%) and at most 0.15, at a deep defect in silicon. A cutoff of 600 eV with harder PAW files for the light elements moved 20 shifts by a mean 0.01 eV (0.7%). Like atoms' core levels in the perfect cells differ by up to 0.04 eV, and mostly by under 0.01, so a shift of under 0.1 eV means little. Searching 61 defects again, with three times the random moves, found a lower state at 7 of their 183 stable charges (4%).", "notes": ["In our tests on a few gas molecules, the frozen core of this PAW file for S made S 2p shifts about 6% larger than all-electron ΔSCF's in PySCF."], "lines": [{"line": "S 2p", "atom": "S1", "which": "the defect's own S", "neighbours_in_r²SCAN": "1 S at 2.16 Å and 4 Zn at 2.33 to 2.74 Å", "Bader_charge_in_r²SCAN_e": -0.55, "against": "the line of S_O(0) in the same crystal", "note": "With the hole the lowest empty level lies only 0.13 eV in r²SCAN above the highest filled one, at this k-point, and the far atoms feel only part of the charge that they do of a hole in the perfect crystal (51% in r²SCAN). So some charge may have fallen towards that hole, or another final state may lie close by, and this shift is less sure.", "shift_eV": {"r²SCAN": 2.37, "HSE06": 2.71}, "no_value": {"PBEsol": "With the core hole, the far atoms feel about half of the usual charge or less, by a rough test of ours. So unless a filled defect level is only polarised, the valence band may have given the defect much of an electron, leaving a hole spread over the cell, whose energy this cell can't give."}, "agreement_between_methods": "The two methods agree on the sign. They span 0.34 eV, or 13% of their mean size.", "parts_in_r²SCAN_eV": {"initial_state": 2.75, "screening": -0.38}, "alignment_and_images_included_in_r²SCAN_eV": 0.79, "reference_sites_in_r²SCAN": [{"neighbours": "4 Zn at 2.24 to 2.25 Å", "Bader_charge_e": -0.98}]}, {"line": "Zn 2p", "atom": "Zn7", "which": "the Zn whose bonds the defect changes most, or one of several such, which is on or near a site of its own, 2.4 Å from the nearest part of the defect", "neighbours_in_r²SCAN": "2 O at 1.85 to 1.86 Å, 2 S at 2.38 Å and 1 Zn at 2.64 Å", "Bader_charge_in_r²SCAN_e": 1.14, "against": "the line of Zn in the perfect crystal", "shift_eV": {"r²SCAN": 1.91, "HSE06": 1.99, "PBEsol": 1.79}, "agreement_between_methods": "The three methods agree on the sign. They span 0.20 eV, or 11% of their mean size.", "parts_in_r²SCAN_eV": {"initial_state": 2.66, "screening": -0.75}, "alignment_and_images_included_in_r²SCAN_eV": 0.86, "reference_sites_in_r²SCAN": [{"neighbours": "4 O at 1.97 to 1.98 Å", "Bader_charge_e": 1.27}]}, {"line": "O 1s", "atom": "O15", "which": "of the O at and around the defect, the one with the largest initial-state shift, which is on or near a site of its own, 3.3 Å from the nearest part of the defect", "neighbours_in_r²SCAN": "4 Zn at 1.86 to 2.03 Å", "Bader_charge_in_r²SCAN_e": -1.25, "against": "the line of O in the perfect crystal", "shift_eV": {"r²SCAN": 0.93, "HSE06": 0.98, "PBEsol": 0.89}, "agreement_between_methods": "The three methods agree on the sign. They span 0.09 eV, or 10% of their mean size.", "parts_in_r²SCAN_eV": {"initial_state": 0.96, "screening": -0.03}, "alignment_and_images_included_in_r²SCAN_eV": 0.84, "reference_sites_in_r²SCAN": [{"neighbours": "4 Zn at 1.97 to 1.98 Å", "Bader_charge_e": -1.27}]}], "structure_in_r²SCAN": {"shape": "One S lies 0.54 Å from a 4-fold site of O, with 1 S at 2.16 Å and 4 Zn at 2.33 to 2.74 Å. One S lies 0.54 Å from a 4-fold site of O, with 1 S at 2.16 Å and 4 Zn at 2.33 to 2.73 Å. Those two atoms are 2.16 Å apart. Of the host's other atoms, these have drawn together: Zn–Zn from 3.21 to 2.64 Å.", "largest_force_eV_per_Å": 0.03, "triplet_above_the_closed_shell_at_this_structure_and_k_point_eV": 1.7, "nearest_and_most_shifted_atoms": {"columns": "atom, x, y and z (Å from the defect's middle), Bader charge (e), and initial-state shift (eV; O 1s, S 2p and Zn 2p) from its own site in the perfect crystal, or for one of the defect's own atoms from its reference", "rows": ["S1 1.082 0.002 -0.003 -0.55 +2.75", "S2 -1.081 -0.002 0.004 -0.55 +2.75", "Zn3 -1.577 2.136 0.801 +1.21 +1.46", "Zn4 1.582 2.136 0.800 +1.21 +1.46", "Zn5 1.582 -0.055 -2.300 +1.22 +1.37", "Zn6 -1.579 -0.057 -2.297 +1.22 +1.37", "Zn7 0.005 -1.736 1.216 +1.14 +2.66", "Zn8 -3.421 -1.166 0.793 +1.22 +1.80", "Zn9 3.429 -1.167 0.794 +1.22 +1.79", "O10 0.002 -1.079 -2.772 -1.26 +0.65", "O11 0.002 2.979 0.040 -1.26 +0.72", "O12 1.600 1.862 -2.627 -1.26 +0.68", "O13 -1.593 1.860 -2.626 -1.26 +0.68", "O14 0.003 -3.132 -0.006 -1.24 +0.95", "O15 0.006 -1.071 2.950 -1.25 +0.96", "O16 -1.597 1.873 2.727 -1.26 +0.77", "Zn17 0.003 -3.016 3.526 +1.26 +0.97"]}, "references": {"S_O(0)": "One S lies on a 4-fold site of O, with 4 Zn at 2.24 to 2.25 Å."}, "primitive_cell_Å": ["3.2354 0.0000 0.0000", "-1.6177 2.8020 0.0000", "0.0000 0.0000 5.2115"], "supercell_matrix": [[2, 4, -1], [1, -3, -1], [-4, -3, -1]], "nearest_image_Å": 12.4}, "run_times": ["r²SCAN relaxation in VASP, with core levels and a triplet's single point, 2 runs (140 atoms): 583 to 1,265 s each on 16 vCPUs (AMD EPYC, Intel Xeon).", "r²SCAN relaxation of the perfect cell in VASP, with core levels (140 atoms): 606 s on 16 vCPUs (AMD EPYC).", "r²SCAN single point in VASP, and its Bader charges in critic2, 3 runs (140 atoms): 351 to 575 s each on 16 vCPUs (AMD EPYC).", "r²SCAN single points without a core hole and with each, in VASP, from a semilocal warm-up, 4 runs (140 atoms): 648 to 1,640 s each on 16 vCPUs (AMD EPYC).", "HSE06 single point without a core hole, in VASP, from a semilocal warm-up, 3 runs (140 atoms): 999 to 1,536 s each on 16 vCPUs (AMD EPYC, Intel Xeon).", "HSE06 single point with a core hole, in VASP, from a semilocal warm-up, 6 runs (140 atoms): 1,057 to 1,996 s each on 16 vCPUs (AMD EPYC, Intel Xeon).", "PBEsol single points without a core hole and with each, in VASP, from a semilocal warm-up, 4 runs (140 atoms): 512 to 977 s each on 16 vCPUs (AMD EPYC).", "PBEsol single point without a core hole, in VASP, from a semilocal warm-up (140 atoms): 241 s on 16 vCPUs (AMD EPYC)."]}